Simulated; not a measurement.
{"property": "formation energy and charge levels of a defect in a 2D semiconductor or insulator", "host": "monolayer HfS₂ (1T)", "formula": "HfS2", "defect": "vanadium (V) on a site of Hf beside O on a site of S", "symbol": "V_Hf–O_S", "series": ["Atoms on a site of Hf, beside O on a site of S, in monolayer HfS₂, with what is put in changing", "Monolayers with V on the site of a cation beside O on the site of an anion, with the host changing"], "method": "Plane-wave PAW DFT in our DFT code, on a free-standing monolayer that repeats only in its plane, with no symmetry and no vibrations. r²SCAN+rVV10 made 107 rough relaxations in a cell of 36 sites at one k-point, from different sites, remade bonds, random moves and net spins, and from the lowest neutral shapes among 120 relaxations in a learned potential. The search had no starts from the learned potential PET-MAD. In 3,051 other cases its starts gave a neutral form over 0.1 eV (4% of a typical gap) below the other first starts' in 1.0%, and such a form of another defect in 2.4%. That test covered only neutral states. r²SCAN+rVV10 relaxed the lowest few at each charge in the main cell of 108 sites at Γ, and HSE06, which has no dispersion here, relaxed the lowest few of those, and each charge's shape at the next. r²SCAN+rVV10 also tried HSE06's lowest. rev-vdW-DF2 relaxed only r²SCAN+rVV10's lowest, or failing that HSE06's. Each of these three functionals has its own lattice, which is held. Forces were brought under 0.025 eV/Å. The charges from −2 to +2 were tried. The screened hybrid is a single point on HSE06's structure. It is r²SCAN with a share of exact exchange that follows the sheet's calculated screening, from 10% at short range to 100% at long range. Spin–orbit coupling is only in the values that name it, which are single points with any moment along the normal. Each listed charge's lowest state in the main cell was tested by our DFT code's search for lower electronic states. A charged cell is corrected to a lone defect by our own form of the dielectric-slab correction (after Komsa and others, Phys. Rev. X 4, 031044), with r²SCAN+rVV10's static polarisabilities and the far atoms' potentials.", "lab_check_and_known_error": "This kind missed its lab check for levels, sites and ionisation energies, and passed it for the type of doping. The levels were measured by tunnelling in Mo and W dichalcogenides on substrates, while these sheets are free, and are themselves uncertain by 0.1 to 0.35 eV. With spin–orbit shifts added, HSE06's one-electron levels missed 21 measured depths by 0.30 eV on average (14% of the gap, against a mark of 10%), mostly by being shallower, and ordered 87% of clearly different pairs rightly. Its charge transition levels missed 12 by 0.29 eV (15%), the screened hybrid's by 0.27 (14%), and both ordered only 55% rightly. HSE06 had the measured type of doping in 24 of 26 cases, and the site, shape or spin in 10 of 14, some of them measured on thicker crystals, and two hosts' ionisation energies missed by 3% on average. Before doubtful measurements were set aside those were 25 of 29, 10 of 15 and, for three hosts, 6%. No formation energy was checked against a measurement. In r²SCAN+rVV10, and mostly in Mo and W dichalcogenides, a cell about twice as large moved formation energies and levels by 0.02 eV on average (under 1% of the mean energy or gap), though a shallow carrier's can move by 0.2. In that functional VASP repeated 49 formation energies to 0.02 eV on average (0.7% of their mean size), and 99 levels to under 0.01 eV (0.3% of the gap). In 59 cases from across this kind, a search with three times the starts found an HSE06 state that was over 0.1 eV lower (4% of a typical gap) at 10 of 195 charges, by up to 0.85 eV, though at none in a Mo or W dichalcogenide.", "definitions": "A defect counts as named while its guests stay near their sites and no other atom leaves its own by most of a bond. Other defects of the same atoms, such as swaps, weren't searched in full. Charge transition levels are thermodynamic, between the lowest shapes and spins found at each charge, and include the weakly screened energy of charging a sheet in vacuum. Of the band gaps, only the screened hybrid's and G₀W₀'s have that energy too, so a level just beyond another method's edge (a negative depth) can be inside a free sheet's gap. The screened hybrid's depths can be a few tenths of an eV too large, as its gap is mostly wider than G₀W₀'s and lacks spin–orbit coupling. A substrate or a dielectric would narrow the gap, and make donors and acceptors shallower. A carrier spreads over the cell if its mean weight on the outer half of the atoms is over 60% of that on all. A charge that is only such a carrier isn't counted, and a method that doesn't hold a charge has no value for its levels. A defect that is positive at mid-gap acts as a donor, and one that is negative as an acceptor, while a neutral one may still be a deep trap. There two charges are given where a level lies within 0.1 eV, and a neutral defect's spread carrier counts as given up. The screening length is 2π times the in-plane polarisability. One-electron levels are Kohn–Sham eigenvalues above that method's valence band, aligned by the far atoms with no charge correction. They're among the ten bands on either side of the last filled one, less those that spread over the cell. Without spin or spin–orbit coupling each holds two electrons. HSE06's solid reservoirs have r²SCAN+rVV10's cells, which are scaled to its own minimum unless they hold layers, chains or molecules. In a limit that is rich in one of the host's elements, the monolayer sets the other's, and no further compound is considered. A method in which the monolayer is unstable against its elements has no such limits. Heights count from the bent sheet, and nearest atoms are in Å from the defect's middle, with z along the normal. Moments are Hirshfeld's. A small v is a vacancy.", "notes": ["HSE06 suits metals poorly, so its formation energies that rest on metallic vanadium are less sure, though the levels don't rest on that. In HSE06, r²SCAN+rVV10 and rev-vdW-DF2 that metal has a cohesion of about 3.5, 4.9 and 5.6 eV an atom.", "In the screened hybrid the charge +2 isn't listed as stable, since it's the lowest only at Fermi levels where the perfect sheet itself traps carriers, or within 0.05 eV of those.", "In HSE06 the charge +1 is stable over less than 0.15 eV, which is within the method's error."], "host_values": {"lattice_constants_Å": {"HSE06": [3.649], "r²SCAN+rVV10": [3.633], "rev-vdW-DF2": [3.629]}, "bonds_in_HSE06_Å": {"Hf–S": [2.55]}, "band_gap_eV": {"HSE06": 2.18, "screened hybrid": 3.05, "r²SCAN+rVV10": 1.63, "rev-vdW-DF2": 1.22, "r²SCAN+rVV10 with spin–orbit coupling": 1.56, "G₀W₀ from r²SCAN, on HSE06's structure": 3.04}, "valence_band_from_the_vacuum_eV": {"HSE06": -7.06, "screened hybrid": -7.5, "r²SCAN+rVV10": -6.71, "rev-vdW-DF2": -6.52, "r²SCAN+rVV10 with spin–orbit coupling": -6.64}, "static_screening_length_in_r²SCAN+rVV10_Å": 101.8, "carriers_trapped_by_the_perfect_sheet": {"about": "In the same cells and methods, the sheet with no defect was searched for a pair of holes or of electrons that traps itself, from joined atoms and broken bonds, and in HSE06 for a single carrier, from a few distortions. A positive depth means that they are lower trapped than in the band, and a negative one that the state is metastable. No barrier to trapping was calculated, and none of this was checked against a measurement.", "states": [{"carriers": "two holes", "structure_in_HSE06": "Of the host's atoms, these have drawn together: S–S from 3.65 to 2.09 Å. Of the host's atoms, these have drawn apart: Hf–S from 2.55 to 3.66 Å (×2). The sheet bends by 0.2 Å across the cell.", "transition": "(+2/0)", "above_the_valence_band_eV": {"HSE06": -0.27, "screened hybrid": 0.06, "r²SCAN+rVV10": -0.7}}]}, "formation_energy_eV_per_formula_unit": {"HSE06": -5.32, "r²SCAN+rVV10": -5.21, "rev-vdW-DF2": -4.72}}, "formation_energy_when_neutral_eV": {"from non-magnetic bcc V, O₂ gas, hcp Hf and α-S": {"HSE06": 0.47, "r²SCAN+rVV10": 0.6, "rev-vdW-DF2": 0.48}, "on the two limits": "They are lower bounds, since a guest's own compounds with the host's elements may form first, which can raise them by several eV.", "Hf-rich, with V from non-magnetic bcc V and O from O₂ gas": {"HSE06": -2.19, "r²SCAN+rVV10": -2.01, "rev-vdW-DF2": -1.88}, "S-rich, with V from non-magnetic bcc V and O from O₂ gas": {"HSE06": -4.84, "r²SCAN+rVV10": -4.61, "rev-vdW-DF2": -4.24}}, "energy_to_part_it_into_its_two_neutral_defects_eV": {"HSE06": -0.2, "r²SCAN+rVV10": -0.2, "rev-vdW-DF2": -0.16}, "charge_with_the_Fermi_level_at_mid_gap": {"HSE06": "-1", "screened hybrid": "-1", "r²SCAN+rVV10": "-1", "rev-vdW-DF2": "0"}, "charges_stable_within_the_gap": {"HSE06": [1, 0, -1], "screened hybrid": [1, 0, -1, -2]}, "charge_transition_levels": [{"transition": "(+2/+1)", "caution": "Some of these results are doubtful; see the notes after them.", "from_the_vacuum_eV": {"HSE06": -7.22, "screened hybrid": -7.48, "r²SCAN+rVV10": -7.76, "rev-vdW-DF2": -7.89, "r²SCAN+rVV10 with spin–orbit coupling": -7.76}, "above_the_valence_band_eV": {"HSE06": -0.17, "screened hybrid": 0.02, "r²SCAN+rVV10": -1.05, "rev-vdW-DF2": -1.37, "r²SCAN+rVV10 with spin–orbit coupling": -1.12}, "below_the_conduction_band_eV": {"HSE06": 2.35, "screened hybrid": 3.04, "r²SCAN+rVV10": 2.68, "rev-vdW-DF2": 2.59, "r²SCAN+rVV10 with spin–orbit coupling": 2.68}, "notes_on_the_results": {"caution": ["In HSE06 and the screened hybrid the perfect sheet's own level for trapped holes is deeper than this one or within 0.2 eV of it, so in this step the defect holds them little better, if at all. At the charge +2 the carrier is lower when spread over the cell in r²SCAN+rVV10, where a higher state that holds it is counted."]}}, {"transition": "(+1/0)", "from_the_vacuum_eV": {"HSE06": -6.94, "screened hybrid": -6.85, "r²SCAN+rVV10": -6.53, "rev-vdW-DF2": -6.25, "r²SCAN+rVV10 with spin–orbit coupling": -6.53}, "above_the_valence_band_eV": {"HSE06": 0.11, "screened hybrid": 0.64, "r²SCAN+rVV10": 0.18, "rev-vdW-DF2": 0.27, "r²SCAN+rVV10 with spin–orbit coupling": 0.12}, "below_the_conduction_band_eV": {"HSE06": 2.07, "screened hybrid": 2.41, "r²SCAN+rVV10": 1.44, "rev-vdW-DF2": 0.95, "r²SCAN+rVV10 with spin–orbit coupling": 1.45}}, {"transition": "(0/-1)", "from_the_vacuum_eV": {"HSE06": -6.4, "screened hybrid": -6.35, "r²SCAN+rVV10": -6.08, "rev-vdW-DF2": -5.75, "r²SCAN+rVV10 with spin–orbit coupling": -6.07}, "above_the_valence_band_eV": {"HSE06": 0.66, "screened hybrid": 1.14, "r²SCAN+rVV10": 0.63, "rev-vdW-DF2": 0.77, "r²SCAN+rVV10 with spin–orbit coupling": 0.57}, "below_the_conduction_band_eV": {"HSE06": 1.53, "screened hybrid": 1.91, "r²SCAN+rVV10": 0.99, "rev-vdW-DF2": 0.45, "r²SCAN+rVV10 with spin–orbit coupling": 1.0}}, {"transition": "(-1/-2)", "from_the_vacuum_eV": {"HSE06": -4.87, "screened hybrid": -4.97, "r²SCAN+rVV10": -4.9, "rev-vdW-DF2": -4.98, "r²SCAN+rVV10 with spin–orbit coupling": -4.9}, "above_the_valence_band_eV": {"HSE06": 2.19, "screened hybrid": 2.53, "r²SCAN+rVV10": 1.81, "rev-vdW-DF2": 1.54, "r²SCAN+rVV10 with spin–orbit coupling": 1.74}, "below_the_conduction_band_eV": {"HSE06": 0.0, "screened hybrid": 0.53, "r²SCAN+rVV10": -0.18, "rev-vdW-DF2": -0.32, "r²SCAN+rVV10 with spin–orbit coupling": -0.18}}], "agreement_of_the_methods": "HSE06, r²SCAN+rVV10 and rev-vdW-DF2 agree on the sign of the formation energy from the elements, and span 0.13 eV, or 22% of the largest. HSE06, screened hybrid, r²SCAN+rVV10 and rev-vdW-DF2 disagree on its charge at mid-gap. From the vacuum, the 4 functionals' (+2/+1) levels span 0.67 eV, or 31% of HSE06's gap. From the vacuum, the 4 functionals' (+1/0) levels span 0.69 eV, or 32% of HSE06's gap. From the vacuum, the 4 functionals' (0/-1) levels span 0.65 eV, or 30% of HSE06's gap. From the vacuum, the 4 functionals' (-1/-2) levels span 0.11 eV, or 5% of HSE06's gap.", "states": [{"charge": 2, "method": "HSE06", "net_spin_μB": 1, "structure": "One V lies 0.38 Å along the normal and 0.62 Å sideways from a site of Hf, with 5 S at 2.20 (×2), 2.24 and 2.38 (×2) Å and 4 Hf at 3.28, 3.30, 3.73 and 3.76 Å. One O lies 0.40 Å inwards and 0.42 Å sideways from a site of S, with 2 Hf at 1.95 Å. The two sites are 2.55 Å apart. Of the host's atoms, these have drawn together: S–S from 3.56 to 2.12 Å. The sheet bends by 0.2 Å across the cell. The V and the O are 3.29 Å apart.", "largest_moments_μB": ["V 1.01"], "Bader_charges_e": ["V +1.61", "O -1.25"], "one_electron_levels_in_the_gap_eV": {"HSE06": ["1.65: up, empty, 52% on V, 36% on S, 12% on Hf", "1.69: up, empty, 46% on V, 38% on S, 16% on Hf", "2.05: down, empty, 42% on S, 29% on Hf, 29% on V", "2.11: down, empty, 39% on S, 36% on Hf, 25% on V"], "r²SCAN+rVV10 with spin–orbit coupling": ["0.07: filled", "0.81: empty", "0.95: empty", "1.25: empty", "1.39: empty", "1.54: empty"]}, "charge_correction_eV": 1.89, "nearest_atoms": ["V -0.23 -1.44 -0.39", "O 0.23 1.44 1.14", "S 1.77 -1.62 0.87", "S 1.86 -0.37 -0.84", "Hf -1.38 2.09 0.27", "Hf 1.92 2.13 0.44", "S -1.51 -0.01 -1.46", "S -1.47 -2.19 1.26", "S 0.14 -3.24 -1.68", "S 0.35 3.10 -1.33", "Hf -1.65 -4.39 -0.19", "Hf -3.49 -1.09 -0.06", "S -1.54 4.25 1.52", "S 2.07 4.29 1.61", "S -3.34 0.93 1.45", "S 3.94 0.93 1.52", "Hf 2.09 -4.35 -0.32", "S -3.43 -3.19 -1.53"], "next_states_found": [{"higher_by_eV": {"HSE06": 0.41}, "net_spin_μB": 1, "structure": "One V lies 0.38 Å along the normal and 0.53 Å sideways from a site of Hf, with 5 S at 2.12, 2.20, 2.22 and 2.34 (×2) Å and 3 Hf at 3.34, 3.45 and 3.56 Å. One O lies 0.35 Å inwards and 0.47 Å sideways from a site of S, with 2 Hf at 1.94 Å. Around a taken site of Hf, S–S has closed from 3.56 to 2.68 Å and S–S has closed from 3.65 to 3.14 Å. The two sites are 2.55 Å apart. Of the host's atoms, these have drawn together: Hf–Hf from 3.65 to 3.28 Å. The sheet bends by 0.2 Å across the cell. The V and the O are 3.42 Å apart."}]}, {"charge": 1, "method": "HSE06", "net_spin_μB": 0, "structure": "One V lies 0.37 Å along the normal and 0.40 Å sideways from a site of Hf, with 5 S at 2.11, 2.31 (×3) and 2.33 Å and 4 Hf at 3.46 (×2) and 3.65 (×2) Å. One O lies 0.40 Å inwards and 0.45 Å sideways from a site of S, with 2 Hf at 1.94 Å. Around a taken site of Hf, S–S has closed from 3.65 to 3.12 Å and S–S has closed from 3.65 to 3.20 Å. The two sites are 2.54 Å apart. Of the host's atoms, these have drawn together: Hf–Hf from 3.65 to 3.27 Å. The V and the O are 3.29 Å apart.", "Bader_charges_e": ["V +1.71", "O -1.24"], "one_electron_levels_in_the_gap_eV": {"HSE06": ["1.53: empty, 65% on V, 26% on S, 9% on Hf", "1.61: empty, 53% on V, 35% on S, 12% on Hf", "1.67: empty, 51% on V, 36% on S, 12% on Hf"], "r²SCAN+rVV10 with spin–orbit coupling": ["0.69 (×2): empty", "0.89 (×2): empty", "0.94 (×2): empty"]}, "charge_correction_eV": 0.47, "nearest_atoms": ["V 0.00 -1.48 -0.36", "O 0.00 1.48 1.08", "Hf -1.63 2.09 0.23", "Hf 1.64 2.09 0.24", "S 0.00 -3.20 -1.58", "S -1.56 -2.07 1.25", "S 1.56 -2.08 1.26", "S 1.61 -0.10 -1.28", "S -1.60 -0.10 -1.29", "S 0.00 3.17 -1.41", "S -1.81 4.27 1.49", "S 1.80 4.27 1.49", "Hf -1.91 -4.33 0.05", "Hf 1.91 -4.33 0.06", "S 3.58 0.98 1.48", "S -3.59 0.98 1.47", "Hf 3.61 -1.07 0.01", "Hf -3.61 -1.07 -0.01"], "next_states_found": [{"higher_by_eV": {"HSE06": 0.29}, "net_spin_μB": 2, "structure": "One V lies 0.15 Å along the normal and 0.47 Å sideways from a site of Hf, with 1 O at 2.27 Å, 5 S at 2.30, 2.32, 2.42 (×2) and 2.54 Å and 4 Hf at 3.27, 3.31, 3.46 and 3.68 Å. One O lies 0.74 Å inwards and 0.13 Å sideways from a site of S, with 2 Hf at 2.01 and 2.03 Å and 1 V at 2.27 Å. The two sites are 2.55 Å apart. Of the host's atoms, these have drawn together: S–S from 3.56 to 2.15 Å. The sheet bends by 0.2 Å across the cell. The V and the O are 2.27 Å apart."}]}, {"charge": 0, "method": "HSE06", "net_spin_μB": 1, "structure": "One V lies 0.33 Å along the normal and 0.38 Å sideways from a site of Hf, with 5 S at 2.15, 2.38 (×2) and 2.40 (×2) Å and 6 Hf at 3.44 (×2), 3.60 (×2) and 3.89 (×2) Å. One O lies 0.48 Å inwards and 0.39 Å sideways from a site of S, with 2 Hf at 1.95 Å. The two sites are 2.55 Å apart. Of the host's atoms, these have drawn together: Hf–Hf from 3.65 to 3.28 Å. The V and the O are 3.16 Å apart.", "largest_moments_μB": ["V 1.09", "S -0.09"], "Bader_charges_e": ["V +1.67", "O -1.25"], "one_electron_levels_in_the_gap_eV": {"HSE06": ["1.82 (×2): up, empty, 52% on V, 32% on S, 16% on Hf"], "r²SCAN+rVV10 with spin–orbit coupling": ["0.11: filled", "0.94: empty", "0.99: empty", "1.50 (×2): empty"]}, "nearest_atoms": ["V 0.00 -1.44 -0.34", "O 0.00 1.44 0.95", "Hf -1.64 2.06 0.10", "Hf 1.64 2.06 0.11", "S 0.00 -3.22 -1.55", "S 1.62 -2.07 1.28", "S -1.62 -2.07 1.28", "S 1.67 -0.06 -1.38", "S -1.67 -0.06 -1.38", "S 0.00 3.21 -1.49", "S -1.80 4.24 1.43", "S 1.81 4.24 1.43", "Hf 1.89 -4.28 0.07", "Hf -1.89 -4.28 0.07", "Hf 3.56 -1.04 -0.04", "Hf -3.56 -1.04 -0.04", "S -3.58 1.02 1.43", "S 3.59 1.02 1.43"], "next_states_found": [{"higher_by_eV": {"HSE06": 0.0}, "net_spin_μB": 1, "structure": "One V lies 0.24 Å sideways from a site of Hf, with 1 O at 1.83 Å, 5 S at 2.43 (×2), 2.46 (×2) and 2.58 Å and 6 Hf at 3.33 (×2), 3.61 (×2) and 3.77 (×2) Å. One O lies 0.80 Å inwards and 0.14 Å sideways from a site of S, with 1 V at 1.83 Å and 2 Hf at 2.18 Å. The two sites are 2.55 Å apart. The V and the O are 1.82 Å apart."}, {"higher_by_eV": {"HSE06": 0.07}, "net_spin_μB": 1, "structure": "One V lies 0.06 Å along the normal and 0.12 Å sideways from a site of Hf, with 1 O at 2.05 Å, 5 S at 2.42 (×4) and 2.45 Å and 6 Hf at 3.38 (×2), 3.60 (×2) and 3.69 (×2) Å. One O lies 0.79 Å inwards and 0.06 Å sideways from a site of S, with 1 V at 2.05 Å and 2 Hf at 2.07 Å. The two sites are 2.54 Å apart. The V and the O are 2.06 Å apart."}]}, {"charge": -1, "method": "HSE06", "net_spin_μB": 2, "structure": "One V lies 0.05 Å along the normal and 0.10 Å sideways from a site of Hf, with 1 O at 2.11 Å, 5 S at 2.50 Å and 6 Hf at 3.37 (×2), 3.57 (×2) and 3.65 (×2) Å. One O lies 0.77 Å inwards from a site of S, with 2 Hf at 2.04 Å and 1 V at 2.11 Å. The two sites are 2.55 Å apart. The V and the O are 2.12 Å apart.", "largest_moments_μB": ["V 1.86"], "Bader_charges_e": ["V +1.67", "O -1.32"], "one_electron_levels_in_the_gap_eV": {"HSE06": [], "r²SCAN+rVV10 with spin–orbit coupling": ["0.17: filled", "0.24: filled", "1.27: empty"]}, "charge_correction_eV": 0.47, "nearest_atoms": ["V 0.00 -1.00 -0.14", "O 0.00 1.00 0.55", "Hf -1.68 1.92 -0.14", "Hf 1.68 1.92 -0.14", "S 1.74 -2.04 1.32", "S -1.74 -2.04 1.32", "S 0.00 -3.12 -1.46", "S -1.83 -0.10 -1.60", "S 1.83 -0.10 -1.60", "S 0.00 3.18 -1.60", "S -1.79 4.07 1.34", "S 1.79 4.07 1.34", "Hf 1.79 -4.18 -0.03", "Hf -1.78 -4.18 -0.03", "S 3.57 1.01 1.33", "S -3.56 1.01 1.33", "Hf -3.57 -1.09 -0.10", "Hf 3.57 -1.09 -0.10"]}, {"charge": -2, "method": "HSE06", "net_spin_μB": 3, "structure": "One V lies 0.09 Å along the normal from a site of Hf, with 1 O at 2.35 Å, 5 S at 2.56 Å and 6 Hf at 3.43 (×2), 3.51 (×2) and 3.55 (×2) Å. One O lies 0.69 Å inwards and 0.12 Å sideways from a site of S, with 2 Hf at 1.99 Å and 1 V at 2.35 Å. The two sites are 2.55 Å apart. The V and the O are 2.34 Å apart.", "largest_moments_μB": ["V 2.58"], "Bader_charges_e": ["V +1.38", "O -1.31"], "one_electron_levels_in_the_gap_eV": {"HSE06": ["0.67 (×2): up, filled, 72% on V, 20% on S, 6% on Hf", "0.82: up, filled, 73% on V, 20% on S, 6% on Hf"], "r²SCAN+rVV10 with spin–orbit coupling": ["0.94: filled", "0.98: filled", "1.11: filled"]}, "charge_correction_eV": 1.9, "nearest_atoms": ["V 0.00 -1.10 -0.18", "O 0.00 1.10 0.63", "Hf 1.66 1.90 -0.12", "Hf -1.66 1.90 -0.12", "S 1.79 -2.13 1.36", "S -1.78 -2.13 1.36", "S 0.00 -3.27 -1.53", "S -1.86 -0.09 -1.61", "S 1.86 -0.09 -1.62", "S 0.00 3.17 -1.61", "Hf -3.51 -1.12 -0.10", "Hf 3.51 -1.12 -0.10", "Hf 1.76 -4.18 -0.04", "Hf -1.76 -4.18 -0.04", "S -1.79 4.07 1.34", "S 1.80 4.07 1.34", "S 3.57 0.99 1.34", "S -3.57 0.99 1.34"]}], "lowest_neutral_shapes_of_the_search": [{"method": "r²SCAN+rVV10, roughly, in the small cell", "above_the_lowest_eV": 0.0, "net_spin_μB": 1, "structure": "One V lies 0.31 Å along the normal and 0.33 Å sideways from a site of Hf, with 5 S at 2.16, 2.40 (×2) and 2.42 (×2) Å and 6 Hf at 3.46 (×2), 3.59 (×2) and 3.81 (×2) Å. One O lies 0.52 Å inwards and 0.32 Å sideways from a site of S, with 2 Hf at 1.96 Å. The two sites are 2.55 Å apart. Of the host's atoms, these have drawn together: Hf–Hf from 3.63 to 3.28 Å. The V and the O are 3.01 Å apart."}, {"method": "r²SCAN+rVV10, roughly, in the small cell", "above_the_lowest_eV": 0.01, "net_spin_μB": 1, "structure": "One V lies 0.23 Å sideways from a site of Hf, with 1 O at 1.86 Å, 5 S at 2.43, 2.45 (×3) and 2.57 Å and 6 Hf at 3.33 (×2), 3.62 (×2) and 3.75 (×2) Å. One O lies 0.78 Å inwards and 0.11 Å sideways from a site of S, with 1 V at 1.86 Å and 2 Hf at 2.15 and 2.18 Å. The two sites are 2.55 Å apart. The V and the O are 1.86 Å apart."}, {"method": "r²SCAN+rVV10, roughly, in the small cell", "above_the_lowest_eV": 0.03, "net_spin_μB": 1, "structure": "One V lies 0.07 Å along the normal and 0.08 Å sideways from a site of Hf, with 1 O at 2.13 Å, 5 S at 2.40, 2.43 (×3) and 2.45 Å and 6 Hf at 3.41 (×2), 3.60, 3.62, 3.65 and 3.67 Å. One O lies 0.76 Å inwards from a site of S, with 2 Hf at 2.05 Å and 1 V at 2.13 Å. The two sites are 2.54 Å apart. The V and the O are 2.12 Å apart."}, {"method": "r²SCAN+rVV10, roughly, in the small cell", "above_the_lowest_eV": 0.04, "net_spin_μB": 1, "structure": "One V lies 0.17 Å along the normal and 0.07 Å sideways from a site of Hf, with 5 S at 2.31, 2.38, 2.41 (×2) and 2.46 Å, 1 O at 2.42 Å and 6 Hf at 3.54 (×2), 3.58 (×3) and 3.62 Å. One O lies 0.69 Å inwards and 0.07 Å sideways from a site of S, with 2 Hf at 2.00 Å and 1 V at 2.42 Å. The two sites are 2.55 Å apart. The V and the O are 2.43 Å apart."}], "run_times": ["r²SCAN+rVV10 single point in our DFT code (36 atoms): 14 s on 4 vCPUs (AMD EPYC).", "r²SCAN+rVV10 rough relaxations of the search, up to eight in turn, in our DFT code, 25 runs (36 atoms): 127 to 1,405 s each on 4 vCPUs (AMD EPYC 9755).", "relaxations with a learned potential, and not DFT (36 atoms): 9 s on one shared H100.", "r²SCAN+rVV10 single point in our DFT code, 7 runs (108 atoms): 45 to 325 s each on 16 vCPUs (AMD EPYC, AMD EPYC 9755).", "r²SCAN+rVV10 relaxation in our DFT code, 13 runs (108 atoms): 243 to 1,184 s each on 16 vCPUs (AMD EPYC 9755).", "HSE06 single point in our DFT code (108 atoms): 14 s on one H200.", "HSE06 relaxation in our DFT code, 18 runs (108 atoms): 18 to 56 s each on one H100.", "HSE06 search for a lower electronic state in our DFT code, 6 runs (108 atoms): 65 to 131 s each on one H100.", "r²SCAN+rVV10 search for a lower electronic state in our DFT code, 6 runs (108 atoms): 798 to 1,205 s each on 16 vCPUs (AMD EPYC 9755).", "screened hybrid single point in our DFT code (108 atoms): 819 s on 16 vCPUs (AMD EPYC).", "screened hybrid single point with a search for a lower electronic state in our DFT code, 5 runs (108 atoms): 69 to 226 s each on one H100.", "rev-vdW-DF2 single point in our DFT code (108 atoms): 36 s on 16 vCPUs (AMD EPYC).", "rev-vdW-DF2 relaxation with a search for a lower electronic state in our DFT code, 5 runs (108 atoms): 217 to 883 s each on 16 vCPUs (AMD EPYC 9755).", "r²SCAN+rVV10 spin–orbit single point in our DFT code (108 atoms): 107 s on 32 vCPUs (AMD EPYC).", "r²SCAN+rVV10 spin–orbit single point with a search for a lower electronic state in our DFT code, 5 runs (108 atoms): 27 to 62 s each on one H100."]}